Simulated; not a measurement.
{"formula": "CsAt2F", "space_group": "P4/mmm", "property": "electric field gradients and quadrupole couplings", "method": {"name": "r²SCAN+rVV10", "program": "dft", "known_error": "In our tests on 74 crystals, 83 quadrupole couplings of various elements lay typically 10% from the measured ones, and within 25% four times in five, though small ones can be far off."}, "notes": ["The gradients are for atoms at rest. Vzz is the tensor's principal value of largest size. A coupling is the size of eQVzz/h, for the isotope's tabulated quadrupole moment Q (Stone, IAEA, INDC(NDS)-0833, 2021).", "Spin–orbit coupling is left out, which can move the gradients at and beside At. In our tests it moved some heavy elements' by next to nothing, and Bi's in Bi₂Se₃ by over half.", "We haven't compared a gradient at At with measurement, so the known error doesn't cover it.", "The remaining notes are on the crystal's structure and ground state.", "Nearly all the compounds of At from which the hull is built are copies of like elements' compounds, so a missing competing phase is likelier than usual.", "Spin–orbit coupling, left out unless a result names it, is strong in At. In our r²SCAN tests it raised four astatides' formation energies by 0.2 eV per At atom, lowered KAtF₄'s by as much, and narrowed the astatides' gaps by up to 0.9 eV.", "The ground state's two gaps alone don't show whether spin–orbit coupling has inverted the bands.", "With spin–orbit coupling a gap in r²SCAN+rVV10 is usually too narrow, unless the bands are inverted, so it needn't be nearer the real one than the gap without."], "caution": "The crystal's structure or ground state is in some doubt; see the notes after the results.", "structure": {"cell": {"a": 4.387, "c": 8.178}, "sites": [["Cs", "1a", 0, 0, 0], ["At", "2h", 0.5, 0.5, 0.3217], ["F", "1c", 0.5, 0.5, 0]], "relaxed_in": "r²SCAN+rVV10", "starting_structure": "a guess, made by putting other elements into another crystal's structure, with its cell estimated from like compounds, by learned potentials and a fit to DFT's volumes"}, "values": {"sites": {"Cs": {"Vzz_1e21_V_per_m2": 4.73, "asymmetry": 0.0, "Vzz_axis": "along c", "isotope": "133Cs", "quadrupole_coupling_size_MHz": 0.392, "highest_NQR_line_MHz": 0.084}, "At": {"Vzz_1e21_V_per_m2": 277, "asymmetry": 0.0}, "F": {"Vzz_1e21_V_per_m2": 7.19, "asymmetry": 0.0}}}, "ground_state": {"method": "r²SCAN+rVV10", "program": "dft", "energy_above_hull_meV_per_atom": 30, "magnetic_order": "none"}, "notes_on_the_results": {"notes": ["The remaining notes are on the crystal's structure and ground state.", "At its size, the gap in r²SCAN+rVV10 is typically 20 to 40% too narrow, by our tests, and can be under half the real one."]}, "run_times": {"this_property": ["r²SCAN+rVV10 single point with electric field gradients (4 atoms, 294 k-points): 18 s on 4 vCPUs (Intel Xeon)."]}}